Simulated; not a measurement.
{"formula": "AlPO4", "space_group": "P3_121", "property": "point defect", "of": {"defect": "F on O's site", "site": ["O", "6c", 0.1229, 0.7069, 0.2694]}, "method": {"name": "r²SCAN supercell at one k-point, searched from several starting structures in PBEsol, corrected for its size, and set against HSE06's band edges", "program": "VASP 6.6.1, with our DFT code for the band edges and the permittivity, and pydefect 0.10.1 for the correction"}, "notes": ["The remaining notes are on the crystal's structure and ground state.", "The gap in r²SCAN is typically 20 to 30% too narrow, by our tests."], "caution": "Some of these results are doubtful; see the notes after them.", "structure": {"cell": {"a": 4.952, "c": 10.972}, "sites": [["Al", "3a", 0.4658, 0, "1/3"], ["P", "3b", 0.4659, 0, "5/6"], ["O", "6c", 0.1229, 0.7069, 0.2694], ["O", "6c", 0.1557, 0.7413, 0.7833]], "relaxed_in": "r²SCAN", "starting_structure": "a measured one from the Crystallography Open Database"}, "values": {"host_band_gap_eV": 7.71, "stable_charges": [1, -1], "transition_levels": [{"charges": "+1/-1", "above_valence_band_eV": 4.52, "below_conduction_band_eV": 3.19}], "formation_energy_with_fermi_level_at_valence_band_top_eV": {"+1": -2.05, "0": 2.59, "-1": 7.0}, "formation_energy_with_fermi_level_in_mid_gap_eV": 1.8, "growth_for_these_energies": {"favours_the_defect": "most", "chemical_potentials_from_elements_at_0_K_eV": {"F": -3.72, "O": -3.21}, "in_equilibrium_with": ["elemental P", "solid AlP₃O₉ from the Materials Project", "solid AlF₃ from the Materials Project"]}, "capture_of_a_carrier": {"charge_before": -1, "captures": "hole", "zero_phonon_line_eV": 4.41, "relaxation_energy_eV": 2.29, "mean_phonon_energy_meV": 62, "huang_rhys_factor": null, "classical_barrier_to_nonradiative_capture_eV": 0.49, "emission_peak_if_radiative_eV": 2.11, "emission_width_at_300_K_eV": 0.97}}, "ground_state": {"method": "r²SCAN", "program": "our DFT code", "energy_above_hull_meV_per_atom": 0, "magnetic_order": "none"}, "notes_on_the_results": {"notes": ["Charges from +1 to −1 were calculated, in a supercell of 72 atoms whose images lie 9.9 Å apart. There, at one mean-value k-point, away from Γ, VASP relaxed 13 defect structures with PBEsol, and then, with r²SCAN, the best at each charge that the defect held. A relaxation stops, often at its first step in the second functional, once it is predicted to gain under 4 meV more in the first or 8 meV in the second, and that gain is counted. One that runs out of steps may have up to 50 meV left. The size correction (after Kumagai and Oba) uses a static permittivity of 4.5. Of two sites it is on the one that is lowest at a charge of +1, by 0.01 eV in PBEsol. Its other charges were started only there, and on another site its levels may differ.", "Aligned by the mean electrostatic potential, HSE06's valence-band top lies 0.88 eV below r²SCAN's, and its conduction-band bottom 0.31 eV above r²SCAN's, whose gap is 6.53 eV with the supercell's settings. Unless it is said below, a deep level stays put while those edges move, so its depth changes by that edge's shift.", "The level (+1/−1) takes more than one electron at once (negative U), and there the charge 0 lies 0.12 eV higher.", "At a charge of +1, it has 1 P at 1.67 Å and 1 Al at 1.89 Å, where O had 1 P at 1.53 Å and 1 Al at 1.74 Å. At a charge of −1, it has 1 Al at 1.71 Å, where O had 1 P at 1.53 Å and 1 Al at 1.74 Å (of which 1 P is now 2.70 Å away), and lies 1.5 Å off the site.", "At a charge of −1 the defect can capture a hole from the valence-band top, which frees 4.41 eV. The atoms then move, by 6.8 amu^½ Å in mass-weighted distance, and give 2.29 eV to phonons, so the emission peaks at 2.11 eV. Of that relaxation, 0.39 eV is the correction for the cell's size, mostly for the ions' polarisation beyond it. The motion and its forces are only those within the cell. By the forces that set off that motion, the phonons' mean energy is 62 meV, and so the Huang–Rhys factor is 37. That makes the band 0.89 eV wide at half its height in the cold, and 0.97 eV at 300 K. The two states' parabolas cross 0.49 eV up, which is the classical barrier to capture without light. Any error in HSE06's gap passes into these energies. This capture is at the level (0/−1), 4.41 eV above the valence-band top and 3.30 eV below the conduction-band bottom. That isn't among the levels above, since the state at a charge of 0 misses being stable by 0.12 eV where it comes nearest. In that state, with one unpaired electron and 46% of the atoms' spin on one P, it has 1 Al at 1.69 Å, where O had 1 P at 1.53 Å and 1 Al at 1.74 Å (of which 1 P is now 2.46 Å away), and lies 0.8 Å off the site. Stiff modes rule the phonons' mean energy, and far softer ones the atoms' motion, so that Huang–Rhys factor can't be trusted. The hole is taken from its band's edge, though by this method it first traps itself in this crystal, by 0.79 eV, which would lower the zero-phonon line by as much. In our tests in GaN, this method's emission peaks were 0.15 to 0.9 eV too low.", "F₂ and O₂ are taken as no richer than at 1000 K and 1 bar, and all else is at 0 K. With the Fermi level less than 2.05 eV above the valence-band top, or less than 0.72 eV below the conduction-band bottom, its energy is below zero, so it would form until it had pushed the Fermi level back.", "Only the nearest neighbours are listed, so longer bonds may be left out. HSE06 often makes so wide a gap too narrow, by a few tenths of an eV or, in the widest, by over 2 eV, so levels may lie further from one edge or both than is given, and one just inside the true gap may be missed. The edges' error also passes into the formation energies of charged states, and of those with a shallow or localised carrier."], "on_the_method": {"known_error": "Twenty donors' levels were 0.15 eV from measured ones on average, but the seven deeper than 0.1 eV were 0.4 off and the worst 1.4; formation energies were 0.5 eV off for Schottky and Frenkel pairs, nearly all in halides, and a like calculation of neutral oxygen vacancies was 0.8 eV off."}}, "run_times": {"this_property": ["Our DFT code, r²SCAN single point (18 atoms, 75 k-points): 11 s on 4 vCPUs (AMD EPYC).", "Our DFT code, HSE06 single point with band energies (18 atoms, 36 k-points, bands at 1 k-point): 36 s on 16 vCPUs (AMD EPYC).", "Our DFT code, r²SCAN single point with band energies (18 atoms, 108 k-points, bands at 4 k-points): 8 s on 4 vCPUs (AMD EPYC).", "Our DFT code, r²SCAN DFPT Γ-point phonons, permittivity and Born charges with their ground state (18 atoms, 75 k-points, further k-points of its own for the field's response): 34 s on 16 vCPUs (AMD EPYC).", "pydefect, finite-size charge corrections, 13 runs: 2 to 3 s each on 4 vCPUs (AMD EPYC), summing to 28 s.", "Its runs, timed or not, include those on the perfect crystal, and any on an element, but not those behind its hull of competing phases."]}}